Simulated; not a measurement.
{"formula": "C8H14N4OS", "space_group": "P-1", "property": "refractive index and optical absorption", "method": {"name": "r²SCAN+rVV10 by independent particles, moved to HSE06's gap, without excitons, local fields, phonons or spin–orbit coupling", "program": "dft", "known_error": "In our tests on three crystals of molecules or rare-gas atoms the refractive index was 6 to 9% too high, partly because their relaxed cells are denser than the measured ones."}, "notes": ["Local fields, which are strong in a molecule or a molecular ion, would lower the index most along its bonds, and can halve the birefringence, though they hardly changed a carbonate's.", "The onsets rest on HSE06's gap, which is too narrow in such crystals, and leave out excitons, which lower a real edge and so take back much of that error, or reverse it. In our two tests, that gap lay 0.3 and 0.4 eV above the measured edge of absorption.", "Coordinates of k are in the reciprocal axes of the conventional cell.", "The remaining notes are on the crystal's structure and ground state.", "In a crystal of molecules, the gap in r²SCAN+rVV10 was typically 35 to 45% narrower than by G₀W₀ in our tests."], "structure": {"cell": {"a": 6.327, "b": 8.989, "c": 9.772, "alpha": 77.07, "beta": 77.61, "gamma": 69.31}, "sites": [["C", "2i", 0.0284, 0.1803, 0.4347], ["C", "2i", 0.0694, 0.7215, 0.3124], ["C", "2i", 0.1146, 0.6786, 0.1647], ["C", "2i", 0.1106, 0.2866, 0.8887], ["C", "2i", 0.2515, 0.4992, 0.1655], ["C", "2i", 0.2616, 0.6914, 0.3865], ["C", "2i", 0.2519, 0.7806, 0.0629], ["C", "2i", 0.385, 0.06, 0.2358], ["H", "2i", 0.0724, 0.3185, 0.9948], ["H", "2i", 0.1658, 0.4236, 0.2441], ["H", "2i", 0.1558, 0.909, 0.0574], ["H", "2i", 0.2107, 0.159, 0.8948], ["H", "2i", 0.2629, 0.4691, 0.0612], ["H", "2i", 0.2151, 0.3549, 0.8185], ["H", "2i", 0.2825, 0.7507, 0.9564], ["H", "2i", 0.4618, 0.8055, 0.5428], ["H", "2i", 0.4243, 0.4712, 0.187], ["H", "2i", 0.4164, 0.7573, 0.0958], ["H", "2i", 0.4271, 0.0376, 0.1265], ["H", "2i", 0.4468, 0.156, 0.2438], ["H", "2i", 0.4653, 0.9502, 0.3051], ["H", "2i", 0.4575, 0.6203, 0.6081], ["O", "2i", 0.4634, 0.6201, 0.3489], ["N", "2i", 0.141, 0.2131, 0.6313], ["N", "2i", 0.1958, 0.7537, 0.5131], ["N", "2i", 0.1951, 0.1646, 0.5024], ["N", "2i", 0.3589, 0.7388, 0.5967], ["S", "2i", 0.0774, 0.1217, 0.2698]], "relaxed_in": "r²SCAN+rVV10", "starting_structure": "a measured one from the Crystallography Open Database"}, "values": {"refractive_index_at_long_wavelengths": 1.74, "electronic_permittivity": 3.01, "refractive_index_at_589_nm": 1.78, "refractive_index_at_589_nm_by_polarisation": {"at 28° from b": 1.56, "at 28° from a": 1.78, "at 43° from c": 1.96}, "birefringence_at_long_wavelengths": 0.343, "birefringence_at_589_nm": 0.4, "abbe_number": 23, "onset_of_direct_absorption_at_1_per_μm_eV": 4.06, "onset_above_band_gap_eV": 0.04, "onset_of_direct_absorption_at_10_per_μm_eV": 4.23, "direct_absorption_at_589_nm_per_μm": 0, "efficiency_of_an_ideal_solar_cell_0.5_μm_thick_by_direct_absorption_percent": 0.0}, "ground_state": {"method": "r²SCAN+rVV10", "program": "dft", "energy_above_hull_meV_per_atom": 236, "magnetic_order": "none"}, "notes_on_the_results": {"notes": ["Every transition is moved up by 0.91 eV, which makes the least direct gap 4.04 eV, as in HSE06. The band gap in HSE06 is 4.02 eV, and without phonons nothing is absorbed between the two.", "The transition across r²SCAN+rVV10's least direct gap, at the zone-boundary point k = (0.5, 0.5, 0), is weak: its Kane energy 2|p|²/m is 0.11 eV, as a mean over polarisations. That is summed over the 2 transitions within about 0.03 eV of the lowest. The first transition at that point whose mean Kane energy is 1 eV or more lies 0.24 eV higher.", "Some polarisation reaches 1 per μm at 4.04 eV, and at 4.36 eV all of them do, a spread of 0.32 eV. The first polarisation lies at 42° from a and the last at 49° from a, 76° apart.", "Up to 11 eV, the mean ε₂, smoothed by 0.1 eV, has 5 peaks, of which the lowest in energy and the most prominent are 3.2 at 4.4 eV, 2.2 at 5.3 eV, 2.0 at 6.2 eV and 1.9 at 8.1 eV.", "The remaining notes are on the crystal's structure and ground state.", "Its volume ends 8% smaller than in the measured structure from which it began. The calculation leaves out thermal and zero-point expansion."]}, "run_times": {"this_property": ["HSE06 single point with band energies (56 atoms, 12 k-points, bands at 7 k-points): 28 s on 16 vCPUs (AMD EPYC).", "r²SCAN+rVV10 single point with independent-particle optics (56 atoms, 40 k-points, 205 bands, k·p interpolation between the k-points): 45 s on 16 vCPUs (AMD EPYC).", "r²SCAN+rVV10 single point with independent-particle optics (56 atoms, 40 k-points, 1 k-point for the optics, 77 empty bands): 23 s on 16 vCPUs (AMD EPYC).", "Together these used 26 vCPU-minutes."]}}